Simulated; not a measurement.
{"formula": "Li2C2", "space_group": "Immm", "property": "electric field gradients and quadrupole couplings", "method": {"name": "r²SCAN", "program": "dft", "known_error": "In our tests on 74 crystals, 83 quadrupole couplings of various elements lay typically 10% from the measured ones, and within 25% four times in five, though small ones can be far off."}, "notes": ["The gradients are for atoms at rest. Vzz is the tensor's principal value of largest size. A coupling is the size of eQVzz/h, for the isotope's tabulated quadrupole moment Q (Stone, IAEA, INDC(NDS)-0833, 2021).", "The remaining notes are on the crystal's structure and ground state.", "The gap in r²SCAN is typically 20 to 30% too narrow, by our tests."], "values": {"sites": {"Li": {"Vzz_1e21_V_per_m2": 0.065, "asymmetry": 0.04, "Vzz_axis": "along a", "isotope": "7Li", "quadrupole_coupling_size_MHz": 0.063, "highest_NQR_line_MHz": 0.031}, "C": {"Vzz_1e21_V_per_m2": -6.8, "asymmetry": 0.02}}}, "structure": {"cell": {"a": 3.611, "b": 4.822, "c": 5.358}, "sites": [["Li", "4i", 0, 0, 0.2387], ["C", "4g", 0, 0.3705, 0]], "relaxed_in": "r²SCAN", "starting_structure": "a measured one from the Crystallography Open Database"}, "ground_state": {"method": "r²SCAN", "program": "dft", "energy_above_hull_meV_per_atom": 11, "magnetic_order": "none"}, "run_times": {"this_property": ["r²SCAN single point with electric field gradients (4 atoms, 768 k-points): 2 s on 4 vCPUs (AMD EPYC)."]}}